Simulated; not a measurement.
{"guest": "N", "face": "RuAl(100)", "about": "N on the face and between the atoms under it. That bears on whether it gathers at the face of a growing film of RuAl, or is buried in it. The face was cut from the crystal with a = 2.99 Å, with Al outermost.", "coverage": "7 N atoms in the cell, or 9.8 on each nm². One goes under the face while the others stay on their sites.", "method": "Plane-wave PAW DFT in VASP 6.6.1, with its usual datasets at 450 eV. rev-vdW-DF2 made the structures, from the proposals of the learned potential PET-MAD. RPBE, BEEF-vdW and r²SCAN+rVV10 are single points on those, with all lengths scaled to each one's own lattice. The face is an ideal one, in a small cell with no other defect, and energies are electronic unless they say otherwise. The slab is Al40Ru32, 11.8 Å thick with its lowest 24 atoms held, in a cell of 0.72 nm² by 25.5 Å. Its k-mesh is 3×3 for structures and 4×4 shifted for energies, which are extrapolated from a Gaussian smearing of 0.2 eV, and have a dipole correction. The slab's runs have no spin, and each state was tested for a magnet from one start in rev-vdW-DF2. Against rev-vdW-DF2's, lengths are +1.0% in RPBE, +0.6% in BEEF-vdW, -0.4% in r²SCAN+rVV10. A depth is measured from the surface that a ball of radius 4 Å traces as it rolls over the film's nuclei. An atom is on the face where that is negative, shallow down to 2.15 Å, and deep from there to 4.3 Å.", "search": "PET-MAD relaxed 64 layers on the lone atom's sites, and DFT 3 of them. The layer is the lowest whose atoms all stay apart and on the face. The atom that goes under is PET-MAD's most weakly bound, among those whose removal moves no other by over 0.9 Å, if there are any. PET-MAD relaxed 480 starts of that atom, on the face and under it, and found 73 minima that leave the other atoms on their sites. DFT relaxed the lowest few of each zone. A zone's state is the lowest that ended there. Any structure in which whole planes of the film had slid was set aside, even if lower, since these values are for the unfaulted film. PET-MAD then tried 96 bands between near minima, and 48 pushes of the atom. A top is the highest saddle that DFT converged on the lowest route that was found between two states, and was followed down on both sides. A route may begin at any site on the face whose depth is less than −0.8 Å, since moves along the face are taken to be easier. A lower state or route may exist, and a hop this near the face needn't have the bulk's barrier. Last, as a test, each buried state with a film atom over 0.6 Å off its clean site was shaken at random, by about 0.08 Å an atom, and relaxed again. One such shake can miss an unstable state.", "known_errors": ["Our check against measurements, mostly quoted ones, had only lone atoms in pure metals, with no halogen and only two on a lattice site. It added the interstitials' zero-point energies. For the deepest H's energy against the enthalpy of solution in the bulk, in 14 cases (H), rev-vdW-DF2 was off by a mean 0.11 eV (24% of their mean size), and by 21% in the changes between them, which met our mark. The first figure is 42% in RPBE, 52% in BEEF-vdW and 23% in r²SCAN+rVV10. For the face's state against the deepest, beside the enthalpy of segregation, in 15 cases (C, S, Si and H), rev-vdW-DF2 was off by a mean 0.29 eV (23% of their mean size), and by 56% in the changes between them, which missed our mark. The first figure is 25% in RPBE, 25% in BEEF-vdW and 30% in r²SCAN+rVV10. Those on a lattice site were off by 0.70 eV (50%) and 0.75 eV (79%), against measurements that we had marked beforehand as weak.", "For the barriers against measured ones, most of which are of diffusion in the bulk and were set beside the inner hop's, in 15 cases (C, H, N and O), rev-vdW-DF2 was off by a mean 0.24 eV (18% of their mean size), and by 34% in the changes between them, which missed our mark. The first figure is 17% in RPBE, 19% in BEEF-vdW and 19% in r²SCAN+rVV10.", "In random samples, the differences between a case's states and tops moved by a mean 0.01 eV (1% of their mean size) and at most 0.10 eV, in 174 cases, with two more k-points each way in rev-vdW-DF2. Lone atoms' formation energies then moved by a mean 0.01 eV (1% of their mean size) and at most 0.14 eV, in 171 cases. The Bader charges' grid wasn't tested.", "Our DFT code, a second code with its own datasets, differed on the energies between states and tops by a mean 0.02 eV (1% of their mean size) and at most 0.14 eV, in 122 cases, and in r²SCAN+rVV10 by a mean 0.02 eV (1% of their mean size) and at most 0.15 eV, in 122 cases. It didn't repeat the formation energies.", "On lattice sites, a larger slab moved those differences in rev-vdW-DF2 by a mean 0.11 eV (13% of their mean size) and at most 0.53 eV, in 18 cases, and the formation energies by a mean 0.09 eV (5% of their mean size) and at most 0.59 eV, in 20 cases.", "Between the atoms, a larger slab moved those differences in rev-vdW-DF2 by a mean 0.08 eV (4% of their mean size) and at most 0.37 eV, in 9 cases, and the formation energies by a mean 0.05 eV (4% of their mean size) and at most 0.20 eV, in 9 cases.", "With three times the starts, on the same potential, 1 of 119 states and 1 of 15 tops were new or over 0.05 eV lower."], "states": {"on the face": {"mean_formation_energy_eV": {"from": "NH3 less 3/2 H2, in the gas", "rev-vdW-DF2": 0.09, "RPBE": 0.57, "BEEF-vdW": 0.23, "r²SCAN+rVV10": 0.16, "range": "0.48 eV, 183% of their mean size", "signs": "agree"}, "in_rev-vdW-DF2": {"depth_Å": -0.46, "height_over_the_clean_face's_outermost_atoms_Å": 0.33, "nearest_neighbours_Å": {"Al": [1.77, 1.78], "Ru": [2.16, 2.17]}, "nearest_other_guest_Å": 2.99, "bader_charge_e": -1.73, "largest_move_of_a_film_atom_Å": 0.46, "strain_energy_of_the_film_without_its_guests_on_the_structures_mesh_eV": 5.13, "wavenumbers_cm-1": "360 382 927", "it_and_its_neighbours_Å": "N 0.00 0.00 0.33; Al 1.27 -1.24 0.35; Al -1.33 1.18 0.23; Ru 1.05 1.06 -1.22; Ru -1.07 -1.04 -1.25; N -3.21 1.05 0.88; N 2.12 2.12 0.33; N 4.20 -4.20 0.33; N -2.14 -2.09 0.33; N 1.07 -3.13 0.88; N 3.16 -1.04 0.88"}}, "shallow": {"energy_over_that_on_the_face_eV": {"rev-vdW-DF2": 1.21, "RPBE": 1.42, "BEEF-vdW": 1.43, "r²SCAN+rVV10": 1.39, "range": "0.22 eV, 16% of their mean size", "signs": "agree"}, "in_rev-vdW-DF2": {"depth_Å": 1.53, "height_over_the_clean_face's_outermost_atoms_Å": -1.12, "nearest_neighbours_Å": {"Al": [1.91, 1.91], "Ru": [2.06, 2.08, 2.11, 2.14]}, "nearest_other_guest_Å": 2.52, "bader_charge_e": -1.52, "largest_move_of_a_film_atom_Å": 0.81, "strain_energy_of_the_film_without_its_guests_on_the_structures_mesh_eV": 4.98, "wavenumbers_cm-1": "487 534 647", "it_and_its_neighbours_Å": "N 0.00 0.00 -1.12; Al -0.07 0.03 -3.03; Al 0.05 -0.09 0.79; Ru 2.04 0.04 -1.40; Ru -0.08 -2.06 -1.38; Ru -2.11 0.10 -1.11; Ru -0.09 2.14 -1.10; N 2.01 0.08 0.92; N -1.20 1.19 0.75; N 0.93 3.27 0.38; N 3.00 -3.12 0.41; N -2.22 -4.05 0.89; N -0.08 -2.00 0.92"}}, "deep": {"energy_over_that_on_the_face_eV": {"rev-vdW-DF2": 1.3, "RPBE": 1.47, "BEEF-vdW": 1.51, "r²SCAN+rVV10": 1.46, "range": "0.21 eV, 15% of their mean size", "signs": "agree"}, "in_rev-vdW-DF2": {"depth_Å": 2.35, "height_over_the_clean_face's_outermost_atoms_Å": -2.67, "nearest_neighbours_Å": {"Al": [1.82, 1.82], "Ru": [2.15, 2.15, 2.16, 2.17]}, "nearest_other_guest_Å": 4.34, "bader_charge_e": -1.69, "largest_move_of_a_film_atom_Å": 0.59, "strain_energy_of_the_film_without_its_guests_on_the_structures_mesh_eV": 5.43, "wavenumbers_cm-1": "451 478 763", "it_and_its_neighbours_Å": "N 0.00 0.00 -2.67; Al -1.26 1.30 -2.81; Al 1.30 -1.27 -2.87; Ru -1.03 -1.05 -4.24; Ru -1.10 -1.13 -1.21; Ru 1.04 1.03 -4.25; Ru 1.16 1.09 -1.20; N -3.16 1.03 0.91; N 2.15 2.12 0.44; N 4.20 -4.21 0.36; N -2.16 -2.14 0.44; N 1.07 -3.12 0.90; N 3.16 -1.04 0.90"}}}, "barriers": {"rates": "By transition-state theory for one atom, at kT/h over the highest in free energy of the top and the two states, with no tunnelling or count of equivalent paths. Only that atom vibrates, harmonically and as in rev-vdW-DF2, with modes under 50 cm⁻¹ raised to that. At a top it has the two modes across its own motion.", "°C": [200, 300, 400], "from the face to the shallow state": {"route": "PET-MAD's route has 9 saddles, of which DFT tried the highest 4. DFT tried the tops of 3 routes.", "inward": {"barrier_eV": {"rev-vdW-DF2": 3.11, "RPBE": 3.14, "BEEF-vdW": 3.36, "r²SCAN+rVV10": 3.58, "range": "0.47 eV, 14% of their mean size"}, "rev-vdW-DF2_zero_point_change_to_the_top_eV": -0.03, "rev-vdW-DF2_prefactor_at_300_°C_per_s": "8.5e+12", "log10_rate_constant_per_s": {"rev-vdW-DF2": [-20.0, -14.2, -10.1], "RPBE": [-20.3, -14.5, -10.4], "BEEF-vdW": [-22.6, -16.3, -12.0], "r²SCAN+rVV10": [-24.9, -18.3, -13.6], "range": [4.9, 4.1, 3.5]}}, "outward": {"no_single_barrier_or_rate": "On PET-MAD the route passes a minimum 0.6 eV under this state, at a depth of 1.4 Å, from which it has to climb 2.4 eV. If it is that deep, it would hold the atom, and the top's height wouldn't give the time that this way takes.", "top_over_this_state_eV": {"rev-vdW-DF2": 1.9, "RPBE": 1.72, "BEEF-vdW": 1.92, "r²SCAN+rVV10": 2.19, "range": "0.47 eV, 24% of their mean size"}}, "top_in_rev-vdW-DF2": {"depth_Å": 0.96, "height_over_the_clean_face's_outermost_atoms_Å": -1.17, "nearest_neighbours_Å": {"Ru": [1.79, 1.85], "Al": [2.13]}, "nearest_other_guest_Å": 3.44, "bader_charge_e": -1.6, "largest_move_of_a_film_atom_Å": 0.54, "strain_energy_of_the_film_without_its_guests_on_the_structures_mesh_eV": 5.61, "wavenumbers_cm-1": "290 920", "it_and_its_neighbours_Å": "N 0.00 0.00 -1.17; Ru 1.24 1.28 -1.29; Ru -1.37 -1.24 -1.09; Al 0.96 -1.24 0.27; N -3.37 0.98 0.91; N 2.12 2.21 0.40; N 4.06 -4.21 0.38; N -2.42 -2.26 0.47; N 0.89 -3.16 0.92; N 2.87 -1.03 0.88"}, "minima_on_its_two_sides_in_rev-vdW-DF2": {"outer": {"is": "on the face", "depth_Å": -0.46, "eV_against_the_top_on_the_structures_mesh": -3.16}, "inner": {"is": "deep", "depth_Å": 2.35, "eV_against_the_top_on_the_structures_mesh": -1.75}}}, "from the shallow state to the deep state": {"route": "PET-MAD's route has 8 saddles, of which DFT tried the highest 4. DFT tried the tops of 3 routes.", "inward": {"no_single_barrier_or_rate": "On PET-MAD the route passes a minimum 0.6 eV under this state, at a depth of 1.4 Å, from which it has to climb 2.3 eV. If it is that deep, it would hold the atom, and the top's height wouldn't give the time that this way takes.", "top_over_this_state_eV": {"rev-vdW-DF2": 1.8, "RPBE": 1.62, "BEEF-vdW": 1.72, "r²SCAN+rVV10": 2.11, "range": "0.49 eV, 27% of their mean size"}}, "outward": {"no_single_barrier_or_rate": "On PET-MAD the route passes a minimum 0.7 eV under this state, at a depth of 1.4 Å, from which it has to climb 2.5 eV. If it is that deep, it would hold the atom, and the top's height wouldn't give the time that this way takes.", "top_over_this_state_eV": {"rev-vdW-DF2": 1.71, "RPBE": 1.57, "BEEF-vdW": 1.65, "r²SCAN+rVV10": 2.03, "range": "0.46 eV, 26% of their mean size"}}, "top_in_rev-vdW-DF2": {"depth_Å": 1.63, "height_over_the_clean_face's_outermost_atoms_Å": -1.26, "nearest_neighbours_Å": {"Ru": [1.82, 1.9], "Al": [2.0, 2.08]}, "nearest_other_guest_Å": 2.66, "bader_charge_e": -1.41, "largest_move_of_a_film_atom_Å": 0.99, "strain_energy_of_the_film_without_its_guests_on_the_structures_mesh_eV": 6.91, "wavenumbers_cm-1": "422 833", "it_and_its_neighbours_Å": "N 0.00 0.00 -1.26; Ru 0.95 -1.55 -1.41; Ru -1.56 1.07 -1.28; Al 0.53 0.93 -2.95; Al 0.39 0.39 0.74; N 2.24 0.72 0.88; N -0.60 1.95 0.45; N 1.37 4.03 0.55; N -3.66 -0.77 1.02; N -1.90 -3.43 0.92; N -0.21 -1.25 1.34"}, "minima_on_its_two_sides_in_rev-vdW-DF2": {"outer": {"is": "with a further guest on another site", "depth_Å": 1.52, "eV_against_the_top_on_the_structures_mesh": -1.7}, "inner": {"is": "with a further guest on another site", "depth_Å": 1.64, "eV_against_the_top_on_the_structures_mesh": -0.17}}}}, "run_times": ["rev-vdW-DF2 single points on a crystal at several volumes in VASP (2 atoms): 379 s on 16 vCPUs (AMD EPYC).", "RPBE single points on a crystal at several volumes in VASP (2 atoms): 29 s on 16 vCPUs (AMD EPYC).", "BEEF-vdW single points on a crystal at several volumes in VASP (2 atoms): 378 s on 16 vCPUs (AMD EPYC).", "r²SCAN+rVV10 single points on a crystal at several volumes in VASP (2 atoms): 96 s on 16 vCPUs (AMD EPYC).", "a search with the learned potential PET-MAD, 9 runs (72 to 79 atoms): 21 to 4,328 s each on 16 vCPUs (AMD EPYC, Intel Xeon).", "rev-vdW-DF2 relaxation of a slab in VASP, with the learned potential PET-MAD choosing the steps, 16 runs (72 to 79 atoms): 583 to 1,915 s each on 16 vCPUs (AMD EPYC, Intel Xeon).", "rev-vdW-DF2 single point on a slab in VASP, with Bader's charges by critic2, 9 runs (72 to 79 atoms): 604 to 1,410 s each on 16 vCPUs (AMD EPYC).", "RPBE, BEEF-vdW and r²SCAN+rVV10 single points on a slab in VASP, 6 runs (72 to 79 atoms): 2,734 to 7,801 s each on 16 vCPUs (AMD EPYC, Intel Xeon).", "rev-vdW-DF2 test for spin in VASP (72 atoms): 2,073 s on 16 vCPUs (AMD EPYC).", "rev-vdW-DF2 test for spin, force constants of a guest, and single point without it in VASP, 6 runs (79 atoms): 2,283 to 5,158 s each on 16 vCPUs (AMD EPYC, Intel Xeon).", "rev-vdW-DF2 search for a saddle in VASP, with the learned potential PET-MAD choosing the steps, 12 runs (79 atoms): 1,808 to 3,510 s each on 16 vCPUs (AMD EPYC, Intel Xeon).", "rev-vdW-DF2 relaxations from a saddle's two sides in VASP, with the learned potential PET-MAD choosing the steps, 2 runs (79 atoms): 4,219 to 4,946 s each on 16 vCPUs (AMD EPYC).", "rev-vdW-DF2 relaxation of a molecule, and its single points in four functionals, in VASP, 2 runs (2 to 4 atoms): 132 to 197 s each on 16 vCPUs (AMD EPYC, Intel Xeon)."]}